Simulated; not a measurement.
{"step": "Ru(C2H5)(CO)* → Ru(CO)* + C2H5*", "face": "Ru(10-15)", "about": "Part of a network of reactions for the thermal atomic layer deposition of Ru on itself. The slab was cut from the crystal at rev-vdW-DF2's lattice (a = 2.711, c = 4.276 Å), and is 7.2 Å thick, with its lowest 50% of atoms held. It has narrow (0001) terraces, between steps of both close-packed sorts. In rev-vdW-DF2's tests of this slab with Cl, CO and an adatom, a finer k-mesh than the energies' moved an energy of adsorption by up to 0.01 eV (0.6%), a wider cell (where the site was the same) by 0.01 eV (0.6%), and more held layers by 0.13 eV (7.0%), where the percentages are of those energies' mean size.", "method": "Plane-wave PAW DFT in our DFT code. rev-vdW-DF2 made the structures and vibrations, from starts that learned potentials proposed, and r²SCAN+rVV10, optB88-vdW and RPBE are single points on those structures. optB88-vdW is close kin to rev-vdW-DF2, so their agreement shows little, and RPBE has no dispersion, so it binds large fragments too weakly. A star marks what is adsorbed. Each fragment is alone in its cell on a clean face, where a film that grows is crowded and rough. Energies are electronic, with no zero-point energy unless they say so. The slab is Ru80, with its lowest 40 atoms held, in a cell of 1.35 nm² by 25 Å, with a dipole correction. Its k-mesh is 2×2 shifted for structures and 3×3 for energies, which are extrapolated from a Gaussian smearing of 0.2 eV. Each energy had a search for lower electronic states. rev-vdW-DF2's also tested for a magnet, and the other methods have spin only where it found one. Wavenumbers are with the slab held still, so by the reduced mass the stretch of a bond to one of its atoms is too low, by up to about half where that atom is much the lighter. Reactants and products are each at their lowest found, and apart, from runs that aren't among those timed here. Atoms count as bonded within 1.22 times the sum of their covalent radii plus 0.1 Å, and hollows of different stacking aren't told apart.", "search": "The learned potential PET-MAD began 18 scans and 40 guesses with the bonds half made, and refined the lowest, which it also tried at 24 other places. Another learned potential climbed from 32 copies of the lowest tops. DFT tried 3 of the lowest paths, and a lower one may exist. Moves between sites and conformers are taken to be faster than the step. One calculator jumped between all these structures, which is the likely cause of any warning on its trajectory's energy.", "known_errors": ["Against 15 barriers of small molecules on Ru, Rh, Ir and NiAl, derived from measurements (three are those of functionals that match molecular beams, one of them RPBE), the mean absolute error was 0.41 eV (46% of the mean size) in rev-vdW-DF2, 0.50 (55%) in r²SCAN+rVV10, 0.35 (39%) in optB88-vdW and 0.16 (18%) in RPBE. On average rev-vdW-DF2 put the 7 from the gas 0.56 eV (77%) too low, the 5 splittings on the surface 0.29 eV (31%) too low and the 3 recombinations 0.28 eV (22%) too high. In rev-vdW-DF2, 29 differences between them of over 0.2 eV (0.87 on average) were 58% off, and 86% had the right sign. So rev-vdW-DF2 missed our pass mark (0.2 eV and 25%, with differences under 50% off and 85% right in sign). RPBE met it. Trends between faces are barely tested. No measured case had a halogen, a precursor or a large ligand, or was on Mo or a silicide.", "In all 26 whole reactions that were checked against tabulated enthalpies (of metal halides, carbonyls and RuO₄), all four methods put the way from the gaseous precursor to the film too far uphill, by a mean 1.6 to 1.9 eV a molecule (47% to 57% of the mean size). Their spread doesn't show this error, and how it's shared among the steps is unknown.", "A random 162 steps were searched again on PET-MAD alone, about three times as hard and from another seed. In rev-vdW-DF2 its top was over 0.1 eV lower (about 14% of a typical barrier) in 24, and that much higher in 11. Only 10 of the lower ones were converged saddles that lead to the products, and those were at most 0.5 eV lower.", "As a test of the program alone, VASP made r²SCAN+rVV10 single points on the same structures for 1099 steps of smaller fragments without spin. Its barriers differed from our DFT code's by a mean 0.004 eV (0.6% of their mean size), and by at most 0.03."], "outcome": "The top is a saddle that was converged on DFT's forces, with a negative curvature along its mode. DFT relaxations from its two sides gave the structures before and after it. Those could stop at 0.05 eV/Å, so either may be a shelf and no true minimum.", "top_above_the_reactants_eV": {"rev-vdW-DF2": 0.32, "r²SCAN+rVV10": 0.34, "optB88-vdW": 0.25, "RPBE": 0.31, "range": "0.09 eV, 30% of their mean size (0.09 eV without RPBE)"}, "reaction_energy_eV": {"rev-vdW-DF2": -0.13, "r²SCAN+rVV10": -0.12, "optB88-vdW": -0.12, "RPBE": -0.16, "range": "0.04 eV, 30% of their mean size (0.01 eV without RPBE)", "signs": "agree"}, "rates": {"about": "By transition-state theory, at kT/h over the highest in free energy of the top and the two sides, with no tunnelling, diffusion or count of equivalent paths. Where two fragments meet, a constant is per site, and is to be multiplied by both coverages. The adsorbate's atoms vibrate harmonically on a rigid slab, with imaginary modes and those under 50 cm⁻¹ raised to that, which understates the entropy of what is loosely bound.", "°C": [200, 300, 400], "forward": {"rev-vdW-DF2_zero_point_change_to_the_top_eV": 0.01, "rev-vdW-DF2_prefactor_over_the_top_at_300_°C_per_s": "2.7e+12", "log10_rate_constant_per_s": {"rev-vdW-DF2": [8.9, 9.5, 10.0], "r²SCAN+rVV10": [8.6, 9.3, 9.8], "optB88-vdW": [9.6, 10.1, 10.5], "RPBE": [9.0, 9.6, 10.0], "range": [1.0, 0.8, 0.7], "range_without_RPBE": [1.0, 0.8, 0.7]}}, "backward": {"rev-vdW-DF2_zero_point_change_to_the_top_eV": 0.04, "rev-vdW-DF2_prefactor_over_the_top_at_300_°C_per_s": "3.1e+12", "log10_rate_constant_per_s": {"rev-vdW-DF2": [7.3, 8.2, 8.9], "r²SCAN+rVV10": [7.2, 8.1, 8.7], "optB88-vdW": [8.2, 9.0, 9.5], "RPBE": [7.1, 8.0, 8.7], "range": [1.1, 1.0, 0.8], "range_without_RPBE": [1.0, 0.9, 0.8]}}}, "in_rev-vdW-DF2": {"apart": {"Ru(C2H5)(CO)*": "Ru to 5 Ru; C to 2 Ru; H to 1 Ru (×2); C to 1 Ru", "Ru(CO)*": "Ru to 5 Ru; C to 2 Ru", "C2H5*": "C to 2 Ru; C to 1 Ru; H to 1 Ru"}, "along_the_path": {"before": {"eV_against_the_top_on_the_structures_mesh": -0.31, "parting_Ru1–C2_Å": 2.15, "bonded": "Ru to 5 Ru; C to 2 Ru; H to 1 Ru (×2); C to 1 Ru"}, "top": {"eV_against_the_top_on_the_structures_mesh": 0.0, "parting_Ru1–C2_Å": 2.91, "bonded": "Ru to 5 Ru; C to 1 Ru (×2)"}, "after": {"eV_against_the_top_on_the_structures_mesh": -0.28, "parting_Ru1–C2_Å": 3.47, "bonded": "Ru to 5 Ru; C to 2 Ru; H to 1 Ru; C to 1 Ru"}}, "at_the_top": {"bonds_to_the_slab_Å": {"Ru1–Ru(s)": [2.5, 2.51, 2.6, 2.62, 2.67], "C2–Ru(s)": [2.15], "C9–Ru(s)": [2.03]}, "own_bonds_Å": {"C2–C5": 1.52, "Ru1–H7": 2.0, "Ru1–C9": 2.05, "C9–O10": 1.19}, "bader_charge_e": -0.43, "bader_charges_e": {"Ru1": 0.19, "C2": -0.2, "C5": -0.03, "C9": 0.67, "O10": -1.11}, "work_function_eV": {"clean": 4.87, "with_it": 4.67}, "d_band_centre_of_the_bonded_atoms_when_clean_eV": -1.45, "largest_move_of_a_slab_atom_Å": 0.14, "wavenumbers_cm-1": "84i 43 90 106 138 142 187 206 224 348 382 388 393 408 484 819 900 982 1076 1167 1322 1367 1377 1504 1736 2541 2890 2914 2930 2987", "structure_Å": "Ru1 0.00 0.00 0.57; C2 2.33 1.02 1.99; H3 3.13 0.27 2.14; H4 2.74 1.99 2.32; C5 1.09 0.65 2.78; H6 1.31 0.38 3.83; H7 0.61 -0.33 2.45; H8 0.32 1.44 2.80; C9 -1.88 -0.19 1.36; O10 -2.39 -0.22 2.44; Ru(s) -0.19 1.42 -1.49; Ru(s) 0.10 -1.42 -1.48; Ru(s) -2.30 -0.25 -0.63; Ru(s) 2.02 1.54 -0.07; Ru(s) 2.32 -1.11 -0.13"}}, "run_times": ["a search for a fragment's poses with the learned potential PET-MAD (90 atoms): 678 s on 16 vCPUs (AMD EPYC).", "a search for a step's saddles with the learned potential PET-MAD (90 atoms): 1,550 s on 16 vCPUs (AMD EPYC).", "rev-vdW-DF2 search for a saddle and its ends in our DFT code, with the learned potential PET-MAD choosing the steps, 2 runs (90 atoms): 1,096 to 2,686 s each on 16 vCPUs (AMD EPYC, Intel Xeon).", "rev-vdW-DF2 relaxation of a slab in our DFT code (80 atoms): 45 s on 16 vCPUs (AMD EPYC).", "rev-vdW-DF2 single point on a slab in our DFT code, with a search for lower electronic states, 3 runs (80 to 90 atoms): 31 to 1,333 s each on 16 vCPUs (AMD EPYC, Intel Xeon).", "r²SCAN+rVV10 single point on a slab in our DFT code, with a search for lower electronic states, 2 runs (80 to 90 atoms): 170 to 276 s each on 16 vCPUs (AMD EPYC, Intel Xeon).", "optB88-vdW single point on a slab in our DFT code, with a search for lower electronic states, 2 runs (80 to 90 atoms): 45 to 143 s each on 16 vCPUs (AMD EPYC).", "RPBE single point on a slab in our DFT code, with a search for lower electronic states, 2 runs (80 to 90 atoms): 39 to 71 s each on 16 vCPUs (AMD EPYC).", "searches for saddles and their ends with a learned potential, and not DFT (90 atoms): 40 s on one shared H100.", "rev-vdW-DF2 force constants of an adsorbate by finite differences in our DFT code, 2 runs (90 atoms): 1,384 to 1,535 s each on 16 vCPUs (Intel Xeon)."]}